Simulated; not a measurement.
{"formula": "Ti2CS", "space_group": "P6_3/mmc", "property": "a first look at the mean thermal expansion and, from orthorhombic up, each axis's", "method": {"name": "quasi-harmonic phonons in a learned potential, starting from the crystal as relaxed in r²SCAN", "program": "the learned potential PET-OMAD", "settings": {"potential": "PET-OMAD"}, "run_in": "PET-OMAD", "by_quantity": ["bulk modulus: PET-OMAD, Reuss's bound at 300 K, on a structure that the potential relaxed and DFT didn't", "Grüneisen parameter: PET-OMAD, quasi-harmonic to first order, on a structure that the potential relaxed and DFT didn't, at 300 K", "heat capacity: PET-OMAD, quasi-harmonic to first order, at constant pressure, on a structure that the potential relaxed and DFT didn't, at 300 K", "linear thermal expansion: PET-OMAD, quasi-harmonic to first order, on a structure that the potential relaxed and DFT didn't, at 300 K; a mean over directions", "mean linear thermal expansion: PET-OMAD, quasi-harmonic to first order, on a structure that the potential relaxed and DFT didn't; a mean over directions"], "in_general": "The potential, not DFT, relaxes the crystal, whose phonons are calculated with it pulled and pushed. Grüneisen's relation gives the expansion, at the volume of 0 K. A potential's phonons can change erratically with strain. Which axis expands most is often wrong. The potential gives the forces and stresses. Our own scripts relax the crystal and take its compliance and force constants by finite differences, phonopy interpolates those, and the scripts sum over the modes.", "caveats": ["The phonons are on a dense mesh, with the crystal pulled and pushed a little. The axes are those of its cell in P6_3/mmc, with a = 3.17 and c = 11.14 Å. The values along them are very unsure: the length of our pulls alone can part two equivalent directions by 10 × 10⁻⁶/K, as it did when hcp Zr was treated as orthorhombic.", "In our test PET-OMAD ranked the axes rightly for only 11 of 22 crystals. It leaves out electrons, spins, defects, melting and other changes of phase, and any anharmonicity beyond the modes' shift with strain.", "This first-order formula was chosen here over the full quasi-harmonic one because it matched measured expansions better, and this crystal may have been among those compared."]}, "notes": ["Thermal expansion, quasi-harmonic to first order, in the learned potential PET-OMAD, which learned PBEsol. The potential itself relaxed the crystal, to 12.09 Å³ per atom, and every value here is for that structure, which DFT didn't relax. The phonons are on a dense mesh, with the crystal pulled and pushed a little. The axes are those of its cell in P6_3/mmc, with a = 3.17 and c = 11.14 Å. The values along them are very unsure: the length of our pulls alone can part two equivalent directions by 10 × 10⁻⁶/K, as it did when hcp Zr was treated as orthorhombic. In our test PET-OMAD ranked the axes rightly for only 11 of 22 crystals. It leaves out electrons, spins, defects, melting and other changes of phase, and any anharmonicity beyond the modes' shift with strain."], "structure": {"cell": {"a": 3.203, "c": 11.222}, "sites": [["Ti", "4f", "1/3", "2/3", 0.599], ["C", "2a", 0, 0, 0], ["S", "2c", "1/3", "2/3", 0.25]], "relaxed_in": "r²SCAN", "starting_structure": "a measured one from the Crystallography Open Database"}, "values": {"mean_linear_thermal_expansion_at_300_K_by_a_learned_potential_in_10⁻⁶/K": 7.4, "mean_linear_thermal_expansion_from_300_to_1000_K_by_a_learned_potential_in_10⁻⁶/K": 8.8, "mean_Grüneisen_parameter_at_300_K_by_a_learned_potential": 1.48, "thermal_pressure_coefficient_at_300_K_by_a_learned_potential_in_MPa/K": 3.93, "Reuss_bulk_modulus_at_300_K_by_a_learned_potential_in_GPa": "174.0 (and 179.7 at 0 K without vibrations)", "heat_capacity_at_constant_pressure_at_300_K_by_a_learned_potential_in_J/(K·mol_of_atoms)": 19.7, "thermal_expansion_along_a_at_300_K_by_a_learned_potential_in_10⁻⁶/K": 5.4, "thermal_expansion_along_b_at_300_K_by_a_learned_potential_in_10⁻⁶/K": 5.4, "thermal_expansion_along_c_at_300_K_by_a_learned_potential_in_10⁻⁶/K": 11.5}, "notes_on_the_results": {"notes": ["At 300 K the mean linear coefficient is 7.4 × 10⁻⁶/K: 5.4 across c and 11.5 along c. The mean coefficient is 2.3 at 100 K, 5.8 at 200 K, 8.2 at 400 K, 8.6 at 500 K, 9.0 at 700 K, 9.2 at 1000 K and 9.3 at 1300 K, and averages 8.8 from 300 to 1000 K. The modes and the stiffness are kept as at 0 K, so a real crystal's coefficient usually rises further when hot.", "At 300 K the coefficient is the mean Grüneisen parameter, 1.48, times the heat capacity, 2.66 J/(K cm³), over three times the bulk modulus, 175.9 GPa by Reuss's bound, all at the volume that zero-point motion gives at 0 K. The first two multiply to the thermal pressure coefficient, by which the pressure rises at fixed volume: 3.93 MPa/K.", "The lowest third of the modes, at 214 cm⁻¹ on average and with 82% of their kinetic energy on Ti, have a Grüneisen parameter of 1.32, and add 2.6 × 10⁻⁶/K to the mean coefficient. For the middle third (313 cm⁻¹, 53% on Ti) those are 1.70 and 3.0, and for the highest (533 cm⁻¹, 70% on C) 1.42 and 1.8.", "If the cell were held, the thermal pressure would grow by 3.47 across c and 5.01 along c, in MPa/K. The compliances that turn that into strain, at the volume of 0 K, are S₁₁ + S₁₂ = 2.98, S₁₃ = −0.99 and S₃₃ = 3.67 per TPa.", "Zero-point motion changes the static crystal's volume by +0.71%, and warming to 300 K by a further +0.35%. That takes the bulk modulus from the static crystal's 179.7 GPa to 174.0. The heat capacity at 300 K is 19.5 J/(K·mol of atoms) at constant volume, and 19.7 at constant pressure."]}, "run_times": {"this_calculation": ["The learned potential PET-OMAD, relaxation (8 atoms): 10 s on 4 vCPUs (AMD EPYC).", "The learned potential PET-OMAD, relaxation, and quasi-harmonic phonons in supercells (8-atom unit cell): 72 s on 4 vCPUs (AMD EPYC).", "Together these used 5.5 vCPU-minutes."]}}